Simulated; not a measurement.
{"subject": "Si with N on 0.463% of the Si sites (2.3×10²⁰ cm⁻³)", "series": ["Dopants on 0.463% of the Si sites of Si (2.3×10²⁰ cm⁻³)", "N in Si"], "host": {"name": "Si", "space_group": "Fd-3m", "conventional_vectors_ang": {"a": [5.444, 0.0, 0.0], "b": [0.0, 5.444, 0.0], "c": [0.0, 0.0, 5.444]}, "about": "Its lattice was relaxed beforehand in our DFT code, with r²SCAN.", "conduction_edge_at": "0.83 of the way from Γ to X", "valence_edge_at": "Γ"}, "cell": {"about": "One neutral dopant in a periodic cell with the undoped lattice, so the dopants form an ordered array, all of them substitutional, with no pairs, clusters or compensating defects. It doesn't show whether so much can be dissolved, or how much of it would be active in a real sample. In particular, one neutral dopant can't form a negative DX centre by taking another's electron.", "formula": "Si215N", "nearest_dopants_apart_ang": 16.3, "vectors_ang": [[16.333, 0.0, 0.0], [0.0, 16.333, 0.0], [0.0, 0.0, 16.333]]}, "structure": {"method": "r²SCAN in VASP 6.6.1 (our patched build), on a k-mesh of 3×3×3, through Γ, with our own optimiser. PBEsol first relaxed 6 starts with no symmetry in a cell of 64 atoms: the dopant on its site, with its neighbours moved out or in, with a bond broken in either of two ways, and shaken. r²SCAN then relaxed the lowest few there, each with the symmetry that it nearly had, and the best once more with no symmetry and a bond stretched. The lowest, and up to three others that might be lower at this concentration, were then relaxed in this cell. A form with less symmetry is taken only if it's lower by about 0.03 eV. In r²SCAN, a dopant whose valence differs from the replaced atom's began with a moment, and unless one is given lost it, or was lower without it. A hybrid's own relaxation, which wasn't run, might trap a carrier that this leaves free.", "site": "Si site, beside 4 Si", "point_group": "3m", "keeps_the_site's_symmetry": false, "dopant's_move_ang": 0.58, "bonds_ang": ["Si 1.846", "Si 1.846", "Si 1.846", "Si 3.134"], "moment_bohr_magnetons": 1.0, "the_replaced_atom's_bonds_ang": ["Si 2.357", "Si 2.357", "Si 2.357", "Si 2.357"], "atoms_near_the_dopant_ang": ["N 0.000 0.000 0.000", "Si -0.884 -0.884 -1.358", "Si -0.884 1.358 0.884", "Si 1.358 -0.884 0.884", "Si 1.809 1.809 -1.809", "Si 0.299 -2.379 2.379", "Si -2.379 0.299 2.379", "Si -2.379 -2.379 -0.299", "Si 0.345 2.927 2.275", "Si 0.345 -2.275 -2.927", "Si 2.927 0.345 2.275", "Si 2.927 -2.275 -0.345", "Si -2.275 0.345 -2.927", "Si -2.275 2.927 -0.345", "Si -1.049 -1.049 3.772", "Si -1.049 -3.772 1.049", "Si -3.772 -1.049 1.049"], "other_forms": [{"energy_over_it_eV": 0.25, "site": "Si site, beside 4 Si", "point_group": "-43m", "keeps_the_site's_symmetry": true, "dopant's_move_ang": 0.0, "bonds_ang": ["Si 2.032", "Si 2.032", "Si 2.032", "Si 2.032"]}], "notes": ["Another site or form lies close, and the other methods might prefer it."]}, "lattice_strain": {"method": "r²SCAN in VASP 6.6.1 (our patched build): the doped cell's stress, less the undoped cell's and corrected for the plane waves' cutoff and the forces left on its atoms, over the host's stiffness. This is the strain that would free the cell, to first order, averaged over the dopant's orientations. It includes the free carriers' own effect. The bands below are at the undoped lattice, and the gap's further change is the undoped host's under this strain, in r²SCAN.", "known_error": "Against measured lattices, for 17 dopants in Si, Ge, diamond, GaAs, GaSb and two oxides, the median error in the strain over the dopants' density was 0.25 Å³, or 9%, with every sign right, which passed our check. In those oxides, Nb's in SrTiO₃ was 1% too large, and Sn's in In₂O₃ 37% too small. It has no layered host.", "mean_linear_strain_percent": -0.141, "linear_strain_over_the_dopants'_density_ang3": -6.13, "gap's_further_change_eV": -0.007}, "bands": {"method": "Each method is a self-consistent run in VASP 6.6.1 (our patched build) on the structure above, with a Gaussian smearing of 0.08 eV and no spin–orbit coupling. Our own script unfolds its orbitals by projecting them on the host's Bloch states. A doped cell's band edge is where most of the weight of the host's edge state has gone, so the dopant's own states may lie in the gap beyond it. Where the dopant splits degenerate states, an edge or valley is the mean of those that fold onto one k-point of the cell. Changes are from the same cell with no dopant, and an edge's own shift is against the mean potential at the cores of the host's atoms beyond the dopant's neighbours. A share on an atom is that of the weight within all the atoms' spheres. Carriers count as free where over half of their orbital (or 35%, if that gives a whole number of them) lies on the host's few states nearest the edge, or nearly all on its nearest dozen, and the edge itself holds some. Two filled orbitals that share one such state evenly count as one. The plane waves reach 430 eV, with the PAW files N_GW and Si_GW.", "known_error": "Which of a dopant's carriers are bound, and its own levels, weren't checked against measurements, and one dopant in a cell can't be a mixture of charge states. Mo on 6.25% of In₂O₃'s In sites has no free electrons here in HSE06, though measured Mo-doped films have 2 to 5×10²⁰ cm⁻³. In our tests on F in ZnO and Al in Si, a cutoff of 620 eV with finer grids moved the meta-GGAs' change of gap, Fermi level and mass by at most 1%. For Al in 54 atoms of Si, a finer k-mesh moved HSE06's by 3%, 1% and under 1%. The array's shape matters. For 147 dopants in two shapes of cell, scaled to one concentration, r²SCAN's change of gap differed by a median of 0.012 eV (28% of it), and for one in ten by over 0.04 eV, or more than its own size.", "r²SCAN, a meta-GGA": {"k_mesh": "3×3×3, through Γ", "spin": "It was started with a moment, and the array's moments are all parallel. An edge's level is the two spins' mean.", "outcome": "It gives no free carriers.", "moment_bohr_magnetons": {"cell": 1.0, "in_the_dopant's_sphere": 0.05, "in_its_neighbours'": 0.23}, "undoped_gap_eV": 0.779, "gap_change_eV": 0.006, "conduction_edge": {"shift_eV": 0.001, "weight_kept_percent": 83, "on_the_dopant_percent": 1.3, "split_in_the_minority_spin_between": [{"shift_eV": -0.068, "weight_percent": 35}, {"shift_eV": 0.012, "weight_percent": 48}, {"shift_eV": 0.185, "weight_percent": 15}], "minority_spin_over_majority_eV": -0.045}, "valence_edge": {"shift_eV": -0.005, "weight_kept_percent": 93, "on_the_dopant_percent": 0.6, "split_in_the_majority_spin_between": [{"shift_eV": -0.022, "weight_percent": 64}, {"shift_eV": 0.05, "weight_percent": 29}], "minority_spin_over_majority_eV": -0.011}, "gap_between_the_cell's_filled_and_empty_bands_at_the_k_points_run_eV": 0.578, "conduction_band_at_the_level_that_one_electron_for_each_dopant_would_reach": {"slope_over_the_undoped_band's": 0.99, "at_each_pair_of_k_points": [1.03, 0.96], "with_only_the_seven_nearest_put_down_to_the_array": 0.99, "with_the_array's_own_slowing": 1.0, "weight_kept_percent": 86, "on_the_dopant_percent": 0.4, "on_the_replaced_atom_when_undoped_percent": 0.5}, "notes": ["The cell's own gap is narrower than that between these edges, since other states lie between them."]}, "TASK, a meta-GGA made for band gaps": {"k_mesh": "3×3×3, through Γ", "spin": "It was started with a moment, and the array's moments are all parallel. An edge's level is the two spins' mean.", "outcome": "It gives no free carriers.", "moment_bohr_magnetons": {"cell": 1.0, "in_the_dopant's_sphere": 0.05, "in_its_neighbours'": 0.27}, "undoped_gap_eV": 1.024, "gap_change_eV": 0.004, "conduction_edge": {"shift_eV": -0.002, "weight_kept_percent": 81, "on_the_dopant_percent": 1.2, "split_in_the_minority_spin_between": [{"shift_eV": -0.084, "weight_percent": 32}, {"shift_eV": 0.014, "weight_percent": 48}, {"shift_eV": 0.181, "weight_percent": 17}], "minority_spin_over_majority_eV": -0.046}, "valence_edge": {"shift_eV": -0.006, "weight_kept_percent": 93, "on_the_dopant_percent": 0.6, "split_in_the_majority_spin_between": [{"shift_eV": -0.026, "weight_percent": 64}, {"shift_eV": 0.06, "weight_percent": 28}], "minority_spin_over_majority_eV": -0.013}, "gap_between_the_cell's_filled_and_empty_bands_at_the_k_points_run_eV": 0.791, "notes": ["The cell's own gap is narrower than that between these edges, since other states lie between them."]}, "LAK, a meta-GGA made for gaps and bonding": {"k_mesh": "3×3×3, through Γ", "spin": "It was started with a moment, and the array's moments are all parallel. An edge's level is the two spins' mean.", "outcome": "It gives no free carriers.", "moment_bohr_magnetons": {"cell": 1.0, "in_the_dopant's_sphere": 0.06, "in_its_neighbours'": 0.25}, "undoped_gap_eV": 1.137, "gap_change_eV": 0.001, "conduction_edge": {"shift_eV": 0.0, "weight_kept_percent": 84, "on_the_dopant_percent": 1.3, "split_in_the_minority_spin_between": [{"shift_eV": -0.064, "weight_percent": 36}, {"shift_eV": 0.013, "weight_percent": 48}, {"shift_eV": 0.188, "weight_percent": 14}], "minority_spin_over_majority_eV": -0.038}, "valence_edge": {"shift_eV": -0.001, "weight_kept_percent": 88, "on_the_dopant_percent": 0.7, "split_in_the_majority_spin_between": [{"shift_eV": -0.099, "weight_percent": 9}, {"shift_eV": -0.021, "weight_percent": 64}, {"shift_eV": 0.078, "weight_percent": 24}], "minority_spin_over_majority_eV": -0.014}, "gap_between_the_cell's_filled_and_empty_bands_at_the_k_points_run_eV": 0.919, "notes": ["The cell's own gap is narrower than that between these edges, since other states lie between them."]}, "no_result": {"HSE06": "It wasn't run in this cell."}, "agreement": "The methods agree on the number of free carriers. At the undoped lattice the gap changes by no more than 0.01 eV in r²SCAN, TASK and LAK."}, "run_times": ["PBEsol relaxation of a doped cell in VASP, 6 runs (64 atoms): 239 to 654 s each on 8 vCPUs (AMD EPYC, Intel Xeon).", "r²SCAN relaxation of a doped cell in VASP (64 atoms): 1,013 s on 16 vCPUs (Intel Xeon).", "r²SCAN relaxation of a doped cell in VASP, 6 runs (64 to 216 atoms): 1,055 to 22,431 s each on 32 vCPUs (AMD EPYC, Intel Xeon).", "a relaxation of a doped cell in VASP, with no result as it passed its time limit: 43,204 s on 32 vCPUs (Intel Xeon).", "r²SCAN bands of the doped cell in VASP (216 atoms): 11,775 s on 32 vCPUs (Intel Xeon).", "r²SCAN bands of the undoped cell in VASP (216 atoms): 2,978 s on 32 vCPUs (AMD EPYC).", "TASK bands of the doped cell in VASP (216 atoms): 8,219 s on 32 vCPUs (Intel Xeon).", "TASK bands of the undoped cell in VASP (216 atoms): 1,827 s on 32 vCPUs (AMD EPYC).", "LAK bands of the doped cell in VASP (216 atoms): 8,462 s on 32 vCPUs (AMD EPYC).", "LAK bands of the undoped cell in VASP (216 atoms): 1,533 s on 32 vCPUs (Intel Xeon).", "r²SCAN stress of the doped cell in VASP (216 atoms): 21,250 s on 32 vCPUs (AMD EPYC).", "r²SCAN stress of the undoped cell in VASP (216 atoms): 4,158 s on 32 vCPUs (AMD EPYC)."]}